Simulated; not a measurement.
{"series": "one dangling bond's passivants (at H143, a dangling bond on O, backed by one Si) in a stack of SiO₂ on Si(001) (model 2), by the passivant", "what_changes": "the passivant", "about": "These values are gathered from the members' own records, and the series may have further members that aren't given here. A pair of members is compared in the methods that have both. The methods disagree on it if two put it in opposite orders, each by more than any stated margin, and it's otherwise too close to tell if one is within that margin. Signs are counted likewise. A percentage is null where the mean size is within the margin. Agreement between methods doesn't show that they're right.", "quantities": [{"quantity": "the binding energy against the free atoms or radicals, in eV, with the Fermi level at mid-gap in Si", "methods_and_checks": ["Plane-wave PAW DFT, with waves that fade out about a cutoff of 510 eV and end at 561, the one k-point (¼, ¼, ¼) and 0.01 eV of Gaussian smearing. The meta-GGA r²SCAN and the screened hybrid HSE06 each relaxed all the atoms, at a fixed lattice. The learned potential PET-MAD proposed the forms. Each defect is in its lowest held charge, and a group such as OH is whole unless a note says otherwise. A layer's band edges are calculated apart, in the same functional on a k-mesh, and lined up by the potential at its inner atoms. They are the bulk material's, and lack a thin layer's confinement, though a monolayer's are those of the lone sheet. A crystal's have r²SCAN's shift from spin–orbit coupling, which nothing else has, and a glass's lie in the tails of its bands. Against 10 measured activation energies of H₂'s reaction with dangling bonds and of the H's loss, with zero-point terms, HSE06 was 0.35 eV off on average (16% of their size). That missed our marks, but beat predicting no change between like cases. The others' mean misses were: HISS 0.36 eV (17%), r²SCAN 0.39 eV (18%). At the Si and Ge of a channel, its barriers counted from H₂ in the gas were on average 0.33 eV too low (21%), and its energies to free an H atom 0.48 eV too high (18%). Some of the measured barriers count from H₂ dissolved in the oxide, which could move that first error by 0.1 eV (6%) either way. Those are all in Si, SiGe, SiC or SiO₂, and no other material's, passivant's or step's energy was checked. r²SCAN's anharmonic X–H stretches were on average 2.6% from 12 measured ones, some of them on free surfaces. That failed our check, as it did no better between like cases than predicting no change. Against 10 measured levels of dangling bonds at Si and SiC under SiO₂, HSE06 was 0.58 eV off on average (28% of the gap). That failed our check, as it did no better between like cases than predicting no change. On Si its +1/0 levels were on average 0.31 eV too low (28%), and its 0/−1 levels 0.13 eV too high (12%). On SiC those of a C adatom over a second-layer C, which may not be the measured centre, were 2.01 eV too high (62%). Against 46 measured levels of main-group defects in bulk crystals, placed in the middle of such stacks' channels, HSE06 gave a value for 43, and was 0.13 eV off on average (7% of the gap). That missed our marks, but beat predicting no change between like cases. Against 24 measured levels of transition metals placed likewise, HSE06 was 0.18 eV off on average (13% of the gap). That passed our check. Against 9 measured levels in insulators, which are less surely assigned, HSE06 gave a value for 7, and was 0.54 eV off on average (8% of the insulator's calculated gap), mostly too low. That missed our marks, but beat predicting no change between like cases. Against 36 measured valence offsets at insulators, HSE06 was 0.73 eV off on average (36% of their size), mostly too low. That missed our marks, but beat predicting no change between like cases. HSE06's isotropic hyperfine couplings were a median of 22% from 9 measured ones. That missed our marks, but beat predicting no change between like cases. For SiO₂ on Si(001) (model 2), the HSE06 barrier for holes from Si into amorphous SiO₂, as a mean over its interfaces, is 0.73 eV (16%) under the median of 4 laboratories' measurements. For SiO₂ on Si(001) (model 2), the HSE06 barrier for electrons from the valence edge of Si into amorphous SiO₂, as a mean over its interfaces, is 0.51 eV (12%) under the median of 2 laboratories' measurements. "], "members": [{"member": "CH₃", "note": "At mid-gap HSE06 has the charge −1 when bare, and 0 with the passivant. The stack was built round an H atom at this site, so a larger passivant may have less room than one that was there as the insulator grew. Bare: In charge −1 the atoms ended in different forms in HSE06 and r²SCAN, so part of their difference is one of structure.", "HSE06": 2.49, "HISS": 2.72, "r²SCAN": 2.42}, {"member": "F", "note": "At mid-gap HSE06 has the charge −1 when bare, and −1 with the passivant. The stack was built round an H atom at this site, so a larger passivant may have less room than one that was there as the insulator grew. In HSE06's charge −1 the passivant has left the defect's own atoms, and bonds to Si135. In HSE06's charge −2 the passivant has left the defect's own atoms, and bonds to Si135. Bare: In charge −1 the atoms ended in different forms in HSE06 and r²SCAN, so part of their difference is one of structure. With the passivant: In HSE06's charge −1 and −2 every held start rebonded, so that the defect left the site at which it was made, or spread into the glass. A level to a charge that stayed includes that rearrangement, which needn't be undone when the carrier returns. With the passivant: In r²SCAN charge 0 lies 2.79 eV lower, by its relaxation alone, once the defect has moved to a site nearby, which isn't counted here.", "HSE06": 2.69, "HISS": 2.71, "r²SCAN": 3.03}, {"member": "H", "note": "At mid-gap HSE06 has the charge −1 when bare, and 0 with the passivant. Bare: In charge −1 the atoms ended in different forms in HSE06 and r²SCAN, so part of their difference is one of structure.", "HSE06": 4.47, "HISS": 4.69, "r²SCAN": 4.39}, {"member": "OH", "note": "At mid-gap HSE06 has the charge −1 when bare, and 0 with the passivant. The stack was built round an H atom at this site, so a larger passivant may have less room than one that was there as the insulator grew. Bare: In charge −1 the atoms ended in different forms in HSE06 and r²SCAN, so part of their difference is one of structure.", "HSE06": 1.06, "HISS": 1.11, "r²SCAN": 1.08}], "agreement": {"margin": 0.05, "all methods": {"on_each_member's_sign": {"agree": 4, "disagree": 0}, "on_each_pair's_order": {"agree": 5, "disagree": 0, "too_close_to_tell": 1}}, "HISS against HSE06": {"on_each_member's_sign": {"agree": 4, "disagree": 0}, "on_each_pair's_order": {"agree": 5, "disagree": 0, "too_close_to_tell": 1}, "mean_difference": 0.13, "mean_absolute_difference_as_percent_of_the_mean_size": 4.9, "mean_absolute_difference_in_changes_between_members_as_percent_of_their_mean_size": 7.7}, "r²SCAN against HSE06": {"on_each_member's_sign": {"agree": 4, "disagree": 0}, "on_each_pair's_order": {"agree": 6, "disagree": 0}, "mean_difference": 0.0525, "mean_absolute_difference_as_percent_of_the_mean_size": 4.8, "mean_absolute_difference_in_changes_between_members_as_percent_of_their_mean_size": 12.9}}}, {"quantity": "the energy that passivation takes up, in eV, with atoms exchanged with their elements and the Fermi level at mid-gap in Si", "methods_and_checks": ["Plane-wave PAW DFT, with waves that fade out about a cutoff of 510 eV and end at 561, the one k-point (¼, ¼, ¼) and 0.01 eV of Gaussian smearing. The meta-GGA r²SCAN and the screened hybrid HSE06 each relaxed all the atoms, at a fixed lattice. The learned potential PET-MAD proposed the forms. Each defect is in its lowest held charge, and a group such as OH is whole unless a note says otherwise. A layer's band edges are calculated apart, in the same functional on a k-mesh, and lined up by the potential at its inner atoms. They are the bulk material's, and lack a thin layer's confinement, though a monolayer's are those of the lone sheet. A crystal's have r²SCAN's shift from spin–orbit coupling, which nothing else has, and a glass's lie in the tails of its bands. Against 10 measured activation energies of H₂'s reaction with dangling bonds and of the H's loss, with zero-point terms, HSE06 was 0.35 eV off on average (16% of their size). That missed our marks, but beat predicting no change between like cases. The others' mean misses were: HISS 0.36 eV (17%), r²SCAN 0.39 eV (18%). At the Si and Ge of a channel, its barriers counted from H₂ in the gas were on average 0.33 eV too low (21%), and its energies to free an H atom 0.48 eV too high (18%). Some of the measured barriers count from H₂ dissolved in the oxide, which could move that first error by 0.1 eV (6%) either way. Those are all in Si, SiGe, SiC or SiO₂, and no other material's, passivant's or step's energy was checked. r²SCAN's anharmonic X–H stretches were on average 2.6% from 12 measured ones, some of them on free surfaces. That failed our check, as it did no better between like cases than predicting no change. Against 10 measured levels of dangling bonds at Si and SiC under SiO₂, HSE06 was 0.58 eV off on average (28% of the gap). That failed our check, as it did no better between like cases than predicting no change. On Si its +1/0 levels were on average 0.31 eV too low (28%), and its 0/−1 levels 0.13 eV too high (12%). On SiC those of a C adatom over a second-layer C, which may not be the measured centre, were 2.01 eV too high (62%). Against 46 measured levels of main-group defects in bulk crystals, placed in the middle of such stacks' channels, HSE06 gave a value for 43, and was 0.13 eV off on average (7% of the gap). That missed our marks, but beat predicting no change between like cases. Against 24 measured levels of transition metals placed likewise, HSE06 was 0.18 eV off on average (13% of the gap). That passed our check. Against 9 measured levels in insulators, which are less surely assigned, HSE06 gave a value for 7, and was 0.54 eV off on average (8% of the insulator's calculated gap), mostly too low. That missed our marks, but beat predicting no change between like cases. Against 36 measured valence offsets at insulators, HSE06 was 0.73 eV off on average (36% of their size), mostly too low. That missed our marks, but beat predicting no change between like cases. HSE06's isotropic hyperfine couplings were a median of 22% from 9 measured ones. That missed our marks, but beat predicting no change between like cases. For SiO₂ on Si(001) (model 2), the HSE06 barrier for holes from Si into amorphous SiO₂, as a mean over its interfaces, is 0.73 eV (16%) under the median of 4 laboratories' measurements. For SiO₂ on Si(001) (model 2), the HSE06 barrier for electrons from the valence edge of Si into amorphous SiO₂, as a mean over its interfaces, is 0.51 eV (12%) under the median of 2 laboratories' measurements. "], "members": [{"member": "CH₃", "note": "At mid-gap HSE06 has the charge −1 when bare, and 0 with the passivant. The stack was built round an H atom at this site, so a larger passivant may have less room than one that was there as the insulator grew. Bare: In charge −1 the atoms ended in different forms in HSE06 and r²SCAN, so part of their difference is one of structure.", "HSE06": -1.38, "HISS": -1.72, "r²SCAN": -1.32}, {"member": "Cl in place of the O", "note": "At mid-gap HSE06 has the charge −1 when bare, and 0 with the passivant. Bare: In charge −1 the atoms ended in different forms in HSE06 and r²SCAN, so part of their difference is one of structure.", "HSE06": -0.12, "HISS": -0.21, "r²SCAN": -0.11}, {"member": "F", "note": "At mid-gap HSE06 has the charge −1 when bare, and −1 with the passivant. The stack was built round an H atom at this site, so a larger passivant may have less room than one that was there as the insulator grew. In HSE06's charge −1 the passivant has left the defect's own atoms, and bonds to Si135. In HSE06's charge −2 the passivant has left the defect's own atoms, and bonds to Si135. Bare: In charge −1 the atoms ended in different forms in HSE06 and r²SCAN, so part of their difference is one of structure. With the passivant: In HSE06's charge −1 and −2 every held start rebonded, so that the defect left the site at which it was made, or spread into the glass. A level to a charge that stayed includes that rearrangement, which needn't be undone when the carrier returns. With the passivant: In r²SCAN charge 0 lies 2.79 eV lower, by its relaxation alone, once the defect has moved to a site nearby, which isn't counted here.", "HSE06": -1.91, "HISS": -2.06, "r²SCAN": -2.17}, {"member": "F in place of the O", "note": "At mid-gap HSE06 has the charge −1 when bare, and 0 with the passivant. Bare: In charge −1 the atoms ended in different forms in HSE06 and r²SCAN, so part of their difference is one of structure.", "HSE06": -2.9, "HISS": -3.11, "r²SCAN": -2.78}, {"member": "H", "note": "At mid-gap HSE06 has the charge −1 when bare, and 0 with the passivant. Bare: In charge −1 the atoms ended in different forms in HSE06 and r²SCAN, so part of their difference is one of structure.", "HSE06": -2.21, "HISS": -2.42, "r²SCAN": -2.05}, {"member": "OH", "note": "At mid-gap HSE06 has the charge −1 when bare, and 0 with the passivant. The stack was built round an H atom at this site, so a larger passivant may have less room than one that was there as the insulator grew. Bare: In charge −1 the atoms ended in different forms in HSE06 and r²SCAN, so part of their difference is one of structure.", "HSE06": -0.67, "HISS": -0.88, "r²SCAN": -0.63}], "agreement": {"margin": 0.05, "all methods": {"on_each_member's_sign": {"agree": 6, "disagree": 0}, "on_each_pair's_order": {"agree": 14, "disagree": 1}}, "HISS against HSE06": {"on_each_member's_sign": {"agree": 6, "disagree": 0}, "on_each_pair's_order": {"agree": 15, "disagree": 0}, "mean_difference": -0.202, "mean_absolute_difference_as_percent_of_the_mean_size": 13.2, "mean_absolute_difference_in_changes_between_members_as_percent_of_their_mean_size": 7.5}, "r²SCAN against HSE06": {"on_each_member's_sign": {"agree": 6, "disagree": 0}, "on_each_pair's_order": {"agree": 14, "disagree": 1}, "mean_difference": 0.0217, "mean_absolute_difference_as_percent_of_the_mean_size": 7.1, "mean_absolute_difference_in_changes_between_members_as_percent_of_their_mean_size": 12.9}}}]}